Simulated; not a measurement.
{"formula": "C6H12Cl2CuN4O4", "space_group": "P2_1/c", "property": "relaxed structure and formation energy", "method": {"name": "r²SCAN+rVV10", "program": "dft", "known_error": "On molecular and organic crystals with hydrogen in our tests, none with a Hubbard U, it put 14 formation energies 0.1 eV per atom below their measured enthalpies, and made volumes 5% too small, on average. Its competing phases and elements may have used any of our builds. Put on one zero, their energies agreed within 0.13 meV per atom in nine of ten, but about one magnetic run in fifty ended in another state."}, "notes": ["The hull is built from a list of measured and predicted phases of these elements, in the same method. Most of those were relaxed by a learned potential and then loosely by DFT, which in a few left the potential's cell as it was.", "In our tests the cohesive energies of 22 transition metals missed by 0.4 eV per atom on average, and a compound carries its elements' errors in proportion.", "The formation energy leaves out zero-point energy, which matters with so much hydrogen, and in our tests those of compounds rich in N–H bonds lay 0.06 to 0.19 eV per atom below their measured enthalpies.", "The cohesive energy is relative to free atoms, and not to free molecules.", "An organic compound can lie far above the hull and still keep, since its bonds change only over high barriers.", "The groups are judged by their atoms' distances, and leave out bonds to metals.", "A label such as C1 counts that element's sites, in the structure's order.", "The formation energy is relative to fcc Cu, graphite, O₂ molecules, N₂ molecules, H₂ molecules and Cl₂ molecules.", "Our list of phases has no other structure of this formula, so none was compared.", "r²SCAN binds monovalent Cu in oxides too weakly against divalent Cu and the metal, by about 0.1 eV for each Cu atom in our test against measurement. So it makes Cu₂O unstable against CuO and Cu, though the real one is stable. r²SCAN binds monovalent Cu in halides too weakly against divalent Cu and the metal, by 0.3 to 0.5 eV for each Cu atom in our tests against measurement. So it makes the real CuCl, CuBr and CuI unstable, and halides with less Cu too stable.", "Without a U, the gap in r²SCAN+rVV10 of a compound with moments on an open d shell can be several times too narrow.", "r²SCAN+rVV10 can choose the wrong magnetic order, or give one to a crystal that really has none."], "caution": "Some of these results are doubtful; see the notes after them.", "values": {"formation_energy_eV_per_atom": -0.575, "energy_above_hull_meV_per_atom": 103, "cohesive_energy_eV_per_atom": 4.42, "band_gap_eV": 1.47, "gap_is_direct": true, "least_direct_gap_eV": 1.47, "density_g_per_cm3": 1.99, "volume_Å3_per_atom": 9.76, "magnetic_order": "ferromagnetic", "kind_of_order_is_decided_in_this_method": false, "net_moment_μB_per_formula_unit": 1.0, "covalent_groups_of_non_metals_per_formula_unit": {"C3H6N2O2": 2}, "dimensions_of_bonding": 0, "is_polar": false, "nearest_neighbours_Å": {"N–H": 1.02, "C–H": 1.09, "C–O": 1.26, "Cu–O": 1.94, "H–Cl": 2.23}, "neighbours": {"Cu": "4 O (2 at 1.94 and 2 at 1.97 Å) and 2 Cl at 2.77 Å [CuO₄Cl₂ octahedron, uneven bonds]", "C1 and C2": "1 O at 1.26 Å, 1 N at 1.31 to 1.32 Å (O–C–N 121°) and 1 C at 1.50 Å", "C3": "2 H at 1.09 and 1.10 Å (109° apart) and 2 C at 1.50 Å (C–C–C 115°)", "O1 and O2": "1 C at 1.26 Å and 1 Cu at 1.94 to 1.97 Å (C–O–Cu 125°)", "N1 and N2": "2 H at 1.02 Å (116 to 120° apart) and 1 C at 1.31 to 1.32 Å", "H1": "1 N at 1.02 Å, facing 1 O at 1.89 Å (N–H···O 172°)", "H2": "1 N at 1.02 Å, facing 1 Cl at 2.27 Å (N–H···Cl 156°)", "H3 and H5": "1 N at 1.02 Å, facing 1 Cl at 2.23 Å (N–H···Cl 150 to 155°)", "H4 and H6": "1 C at 1.09 to 1.10 Å", "Cl": "3 H (2 at 2.23 and 1 at 2.27 Å) (bonded to other atoms) and 1 Cu at 2.77 Å"}, "shortest_distances_of_other_pairs_Å": {"Cu–C": 2.85}, "lowest_mixture_of_other_formulas": [{"formula": "NH4Cl", "space_group": "P-43m", "share_of_atoms": 0.414, "formation_energy_eV_per_atom": -0.706, "structure_is_from": "the Materials Project"}, {"formula": "C3H3O3N3", "space_group": "C2/c", "share_of_atoms": 0.207, "formation_energy_eV_per_atom": -0.711, "structure_is_from": "the Materials Project"}, {"formula": "NH4HCO3", "space_group": "Pccn", "share_of_atoms": 0.172, "formation_energy_eV_per_atom": -0.965, "structure_is_from": "the Materials Project"}, {"formula": "C", "share_of_atoms": 0.121}, {"formula": "CO2", "space_group": "Pa-3", "share_of_atoms": 0.052, "formation_energy_eV_per_atom": -1.384, "structure_is_from": "the Materials Project"}, {"formula": "Cu", "share_of_atoms": 0.035}], "energy_above_that_mixture_meV_per_atom": 103}, "measured": ["Measured at 100 K: a = 8.318 Å, b = 7.359 Å, c = 10.853 Å and β = 118.66° (Ershov et al., Acta Crystallographica E, 2006; COD 2210956). The relaxed volume is 2.9% smaller. In the measured cell, the relaxed fractional coordinates put every atom but H within 0.07 Å of its measured place, and every H within 0.22 Å. A measured place of H is often rough, above all where it was found with X-rays, which hardly see H and put it too near the atom that it is bonded to.", "Measured: volume 10.05 Å³/atom (100 K, diffraction)."], "structure": {"cell": {"a": 8.265, "b": 7.292, "c": 10.769, "beta": 119.3}, "sites": [["Cu", "2a", 0, 0, 0], ["C", "4e", 0.166, 0.1748, 0.4576], ["C", "4e", 0.2162, 0.0278, 0.8603], ["C", "4e", 0.2991, 0.2025, 0.9404], ["O", "4e", 0.0515, 0.238, 0.4922], ["O", "4e", 0.1012, 0.5669, 0.3771], ["N", "4e", 0.1809, -0.0023, 0.443], ["N", "4e", 0.2757, 0.5267, 0.273], ["H", "4e", 0.0973, 0.5921, 0.9578], ["H", "4e", 0.2571, 0.5464, 0.8977], ["H", "4e", 0.2493, 0.6574, 0.2336], ["H", "4e", 0.3712, 0.2227, 0.3943], ["H", "4e", 0.3801, 0.0403, 0.7669], ["H", "4e", 0.4005, 0.1618, 0.0497], ["Cl", "4e", 0.3491, 0.5591, 0.731]], "relaxed_in": "r²SCAN+rVV10", "before_relaxation": {"source": "a measured one from the Crystallography Open Database", "space_group": "P2_1/c", "cell": {"a": 8.318, "b": 7.359, "c": 10.853, "beta": 118.66}, "sites": [["Cu", "2a", 0, 0, 0], ["C", "4e", 0.1638, 0.1755, 0.4562], ["C", "4e", 0.2183, 0.0277, 0.8619], ["C", "4e", 0.2969, 0.2036, 0.938], ["O", "4e", 0.051, 0.2391, 0.4918], ["O", "4e", 0.1029, 0.5655, 0.3782], ["N", "4e", 0.1779, 0, 0.4413], ["N", "4e", 0.2824, 0.53, 0.2785], ["H", "4e", 0.1063, 0.5783, 0.9567], ["H", "4e", 0.2442, 0.5412, 0.9016], ["H", "4e", 0.2566, 0.6426, 0.2417], ["H", "4e", 0.3479, 0.228, 0.3861], ["H", "4e", 0.372, 0.0346, 0.7749], ["H", "4e", 0.3997, 0.175, 0.032], ["Cl", "4e", 0.3436, 0.5572, 0.7274]]}}, "notes_on_the_results": {"notes": ["DFT reaches this structure both by itself and after a learned potential has taken the relaxation's first steps. No distortion of lower symmetry was looked for, except any that an order of spins or orbitals brings, so the crystal may be unstable against one.", "The lowest orders that were compared lie within 1 meV per magnetic atom of each other, so in this method the crystal would order only below about 10 K, if at all, unless other pairs of spins couple more strongly.", "The strongest bonds, judged by their lengths, form separate CuC₆O₄N₄H₁₂Cl₂ groups, and the shortest contact between those is O–H at 1.89 Å. Between atoms other than H it is O–N at 2.91 Å.", "The relaxed crystal is itself among the listed phases, and the Materials Project or the COD lists a sample in its space group.", "The magnetic order is undecided, since the lowest states are too close to rank with confidence.", "The band gap is direct, at Γ. Both edges of the gap belong to the minority spin. The valence bands are as high at the zone-boundary point k = (0, 0.5, 0), to within 0.01 eV. The conduction bands are as low at a point near k = (0.25, 0, 0.18), to within 0.01 eV. Here k is in the reciprocal axes of the conventional cell."]}, "run_times": {"relaxation_and_ground_state": ["The learned potential PET-MAD, first guess at the structure, which DFT may not use (58 atoms): 26 s on 4 vCPUs (AMD EPYC).", "r²SCAN+rVV10 single point, 12 runs: from 4 s (58 atoms, 18 k-points, light settings) to 25 s (116 atoms, 9 k-points, spin-polarised, light settings) on 16 vCPUs, summing to 2.4 min.", "r²SCAN+rVV10 relaxation, 5 runs (spin-polarised): from 16 s (58 atoms, 12 k-points, 7 steps) to 2.5 min (116 atoms, 36 k-points, 2 steps) on 16 vCPUs, summing to 5.6 min.", "r²SCAN+rVV10 single point with band energies, 2 runs (58 atoms, 72 k-points, spin-polarised): 48 s (bands at 24 k-points) and 95 s (bands at 58 k-points) on 16 vCPUs.", "Together these used 2.8 vCPU-hours."]}}